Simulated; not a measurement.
{"formula": "BaTiS3", "space_group": "Cc", "property": "refractive index and optical absorption", "method": {"name": "r²SCAN by independent particles, moved to HSE06's gap, without excitons, local fields, phonons or spin–orbit coupling", "program": "dft", "known_error": "In our tests on 54 crystals with direct gaps over 1.2 eV, it missed the refractive index measured below the gap by 3% on average, while Abbe numbers were about a quarter too high, and absorption near the edge was often only half the measured."}, "notes": ["The onsets share the error of HSE06's gap. In our tests on 150 semiconductors to which it gave 1 to 4 eV, HSE06 missed the measured gap by 0.3 eV on average, and was up to about 1 eV too narrow in ionic ones."], "structure": {"cell": {"a": 6.837, "b": 11.795, "c": 5.933, "beta": 97.62}, "sites": [["Ba", "4a", 0, 0.1708, 0], ["Ti", "4a", 0.0072, 0.4777, 0.7136], ["S", "4a", 0.0043, 0.324, 0.4917], ["S", "4a", 0.2522, 0.4251, 0.0352], ["S", "4a", 0.2633, 0.0747, 0.4579]], "relaxed_in": "r²SCAN", "starting_structure": "a calculated one from the Alexandria database"}, "values": {"refractive_index_at_long_wavelengths": 2.83, "electronic_permittivity": 8.03, "refractive_index_at_589_nm": 3.12, "refractive_index_at_589_nm_by_polarisation": {"at 46° from a": 2.92, "along b": 2.98, "at 38° from c": 3.49}, "birefringence_at_long_wavelengths": 0.355, "birefringence_at_589_nm": 0.573, "abbe_number": null, "onset_of_direct_absorption_at_1_per_μm_eV": 1.55, "onset_above_band_gap_eV": 0.37, "onset_of_direct_absorption_at_10_per_μm_eV": 1.87, "direct_absorption_at_589_nm_per_μm": 20, "efficiency_of_an_ideal_solar_cell_0.5_μm_thick_by_direct_absorption_percent": 23.1}, "measured": ["Measured on BaTiS3 (P63/mmc): refractive index 3.37 (along c, polarised FTIR with ellipsometry).", "Measured on BaTiS3 (P63/mmc): refractive index 2.61 (in the basal plane, polarised FTIR with ellipsometry).", "Measured on BaTiS3 (P63cm): size of the birefringence 0.8 (at 4000 nm, polarised FTIR reflectance with ellipsometry).", "Measured on BaTiS3 (hexagonal, P63cm): size of the birefringence 0.76 (single crystal, maximum value)."], "ground_state": {"method": "r²SCAN", "program": "dft", "energy_above_hull_meV_per_atom": 0, "magnetic_order": "none"}, "notes_on_the_results": {"notes": ["Every transition is moved up by 0.53 eV, which makes the least direct gap 1.19 eV, as in HSE06. That is also its band gap.", "The transition across r²SCAN's least direct gap, at Γ, is weak: its Kane energy 2|p|²/m is 0.01 eV, as a mean over polarisations. The first transition at that point whose mean Kane energy is 1 eV or more lies 1.94 eV higher.", "Direct absorption that is under 1 per μm, but can still matter in a thick piece, begins at the least direct gap of 1.19 eV.", "Some polarisation reaches 1 per μm at 1.52 eV, and at 1.67 eV all of them do, a spread of 0.15 eV. The first polarisation lies at 31° from a and the last at 33° from c, 80° apart.", "Up to 8 eV, the mean ε₂, smoothed, has peaks of 5.3 at 2.1 eV, 7.3 at 2.9 eV, 7.5 at 4.7 eV and 6.3 at 6.5 eV.", "Light of 589 nm lies above the direct gap, so the index there is the real part of a complex one, which we haven't tested and which can change fast with the wavelength. The mean index doesn't rise from 656 nm to 486, where it is 3.54 and 3.35, so it has no Abbe number.", "Sunlight (AM1.5G) offers 40.6 mA/cm² above the band gap of 1.19 eV, of which a film 500 nm thick on a mirror, with no reflection at its front, absorbs 28.3. With only the radiative loss of a perfect absorber with that gap, a film's efficiency would be 23.1%.", "The remaining notes are on the crystal's structure and ground state.", "At its size, the gap in r²SCAN is typically 20 to 40% too narrow, by our tests, and can be under half the real one."]}, "run_times": {"this_property": ["HSE06 single point with band energies (10 atoms, 80 k-points, bands at 3 k-points): 47 s on 16 vCPUs (AMD EPYC).", "r²SCAN single point with independent-particle optics, 2 runs (10 atoms, 150 k-points): 46 s (1 k-point for the optics, 36 empty bands) and 12 min (65 empty bands) on 4 vCPUs (AMD EPYC).", "Together these used 65 vCPU-minutes."]}}